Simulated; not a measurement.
{"formula": "CdIn4P4Se", "space_group": "R3m", "property": "point defect", "of": {"defect": "C on P's site", "site": ["P", "3a", 0, 0, 0.2455]}, "method": {"name": "DD-RSH-CAM supercell at one k-point, with the atoms held where r²SCAN+rVV10 left them after a search in PBEsol, and corrected for its size", "program": "VASP 6.6.1, with our DFT code for the band gap and the permittivities, and pydefect 0.10.1 for the correction", "known_error": "Four deep acceptors' levels were 0.4 to 1.2 eV deeper than measured."}, "notes": ["Only the nearest neighbours are listed, so longer bonds may be left out.", "A shallow level's depth isn't the hybrid's own, since the model takes its mass and permittivity from the study in r²SCAN."], "caution": "Some of these results are doubtful; see the notes after them.", "values": {"host_band_gap_eV": 1.34, "stable_charges": [0, -1], "transition_levels": [{"charges": "0/-1", "above_valence_band_eV": 0.06, "below_conduction_band_eV": 1.28, "kind": "shallow acceptor"}]}, "structure": {"cell": {"a": 4.178, "c": 51.618}, "sites": [["Cd", "3a", 0, 0, 0], ["In", "3a", 0, 0, 0.1957], ["In", "3a", 0, 0, 0.3977], ["In", "3a", 0, 0, 0.5945], ["In", "3a", 0, 0, 0.7967], ["P", "3a", 0, 0, 0.0484], ["P", "3a", 0, 0, 0.2455], ["P", "3a", 0, 0, 0.4475], ["P", "3a", 0, 0, 0.8464], ["Se", "3a", 0, 0, 0.645]], "relaxed_in": "r²SCAN+rVV10", "starting_structure": "a calculated one, made by putting other elements into a structure from the Materials Project or the Crystallography Open Database and relaxing it with the learned potential PET-OMat"}, "ground_state": {"method": "r²SCAN+rVV10", "program": "our DFT code", "energy_above_hull_meV_per_atom": 11, "magnetic_order": "none"}, "notes_on_the_results": {"notes": ["Charges from +1 to −1 were calculated, in a supercell of 70 atoms whose images lie 11.1 Å apart. There, at one mean-value k-point, away from Γ, VASP relaxed ten defect structures with PBEsol, and then, with r²SCAN+rVV10, the best at each charge that the defect held. A relaxation stops, often at its first step in the second functional, once it is predicted to gain under 4 meV more in the first or 8 meV in the second, and that gain is counted. One that runs out of steps may have up to 50 meV left. The size correction (after Kumagai and Oba) uses a static permittivity of 12.1 to 12.2 by axis. Of three sites it is on the one that is lowest at a charge of −1, by 0.22 and 0.65 eV in PBEsol. Its other charges were started only there, and on another site its levels may differ. Of the four sites that P has, only three were calculated.", "VASP then ran DD-RSH-CAM on two of the defect's structures and on the perfect cell, with the atoms held. Those are the states that were stable in r²SCAN or might become so, and the hybrid hasn't tested any other charge. The valence-band top is the perfect cell's highest level, moved by r²SCAN's step from its k-point to the true top, and the gap of 1.3 eV is DD-RSH-CAM's by our DFT code. DD-RSH-CAM's share of exact exchange falls from 100% at short range to 11% at long range, which is the inverse of the crystal's electronic permittivity, and is half way between at 0.4 Å.", "As the Fermi level rises through the gap, the defect's charge goes from 0 to −1. (0/−1) is shallow: no deeper state of its hole was found, and a hydrogen-like model with a calculated band mass of 0.61 free-electron masses binds it by roughly 0.056 eV. No positive state was found to be stable in the gap.", "Counting from the valence-band top, the study from r²SCAN+rVV10's energies, in HSE06's gap of 1.2 eV, has (0/−1) shallow, about 0.056 eV from the valence-band top by a hydrogen-like model.", "At a charge of −1, it has 4 In at 2.21 to 2.24 Å, where P had 4 In at 2.55 Å.", "In DD-RSH-CAM some of the charge is in a band at a charge of 0, so that state is left out.", "These further numbers aren't settled. A state at a charge of 0 isn't counted, since some of the charge is in a band. If it is counted, then by DD-RSH-CAM's own states, at 0 and −1, (0/−1) lies 0.15 eV above the valence-band top. The energy of so spread a hole depends on the cell. At its one k-point, the perfect crystal's highest filled level lies 0.15 eV below the valence-band top, and the hole gains up to 0.16 eV by exchange with itself.", "The remaining notes are on the crystal's structure and ground state.", "At its size, the gap in r²SCAN+rVV10 is typically 20 to 40% too narrow, by our tests, and can be under half the real one."]}, "run_times": {"this_property": ["Our DFT code, r²SCAN DFPT permittivity and Born charges with their ground state (10 atoms, 121 k-points, 484-point k-mesh for the density and further k-points of its own for the field's response): 80 s on 16 vCPUs (AMD EPYC).", "Our DFT code, RPA@r²SCAN dielectric matrix at one q-point with its ground state (10 atoms, 4 k-points, 1,085 empty bands, 150 eV screening cutoff): 25 s on 16 vCPUs (AMD EPYC).", "Our DFT code, DD-RSH-CAM single point (10 atoms, 100 k-points): 2.7 min on 16 vCPUs (AMD EPYC).", "Our DFT code, DD-RSH-CAM's screened stand-in single point with band energies (10 atoms, 100 k-points, bands at 1 k-point): 94 s on 16 vCPUs (AMD EPYC).", "Our DFT code, r²SCAN single point, 2 runs (10 atoms): 10 s (49 k-points) and 15 s (196 k-points) on 4 vCPUs.", "Our DFT code, r²SCAN single point with band energies, 2 runs (10 atoms, 121 k-points): 14 s (bands at 3 k-points) and 24 s (bands at 72 k-points) on 4 vCPUs (AMD EPYC).", "Our DFT code, HSE06 single point with band energies (10 atoms, 100 k-points, bands at 1 k-point): 2.1 min on 16 vCPUs (AMD EPYC).", "Our DFT code, r²SCAN single point with band energies (10 atoms, 100 k-points, bands at 4 k-points): 13 s on 4 vCPUs (AMD EPYC).", "Our DFT code, r²SCAN DFPT Γ-point phonons, permittivity and Born charges with their ground state (10 atoms, 121 k-points, 484-point k-mesh for the density and further k-points of its own for the field's response): 2.1 min on 16 vCPUs (AMD EPYC).", "pydefect, finite-size charge corrections, 10 runs: 2 to 4 s each on 4 vCPUs (AMD EPYC), summing to 26 s.", "Its runs, timed or not, include those on the perfect crystal, and the semilocal search for the defect's structures."]}}